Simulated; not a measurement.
{"formula": "La2Rh3SnGe4", "space_group": "P-4m2", "property": "Mössbauer parameters", "of": {"nucleus": "119Sn"}, "method": {"name": "r²SCAN", "program": "dft", "known_error": "In our tests its isomer shifts missed 27 measured ones by 0.12 mm/s on average, and its splittings were typically a quarter off, and too large for tin(II)."}, "notes": ["The parameters are for atoms at rest. Velocities are for the γ ray of 23.87 keV. The splitting has the sign of eQVzz, for the excited level's tabulated quadrupole moment Q of −132 mb (Stone, IAEA, INDC(NDS)-0833, 2021).", "The isomer shift is against CaSnO₃ or SnO₂, from the density at the nucleus by a straight line that is fitted to the measured shifts of 27 sites. How well it ranks similar crystals hasn't been tested.", "Spin–orbit coupling is left out, which can move the gradients at and beside Sn. In our tests it moved some heavy elements' by next to nothing, and Bi's in Bi₂Se₃ by over half."], "structure": {"cell": {"a": 4.338, "c": 10.489}, "sites": [["La", "2g", 0, 0.5, 0.2656], ["Rh", "1a", 0, 0, 0], ["Rh", "2g", 0, 0.5, 0.6151], ["Sn", "1b", 0.5, 0.5, 0], ["Ge", "1c", 0.5, 0.5, 0.5], ["Ge", "1d", 0, 0, 0.5], ["Ge", "2g", 0, 0.5, 0.8449]], "relaxed_in": "r²SCAN", "starting_structure": "a calculated one from the Alexandria database"}, "values": {"sites": {"Sn": {"isomer_shift_mm_per_s": 1.72, "quadrupole_splitting_mm_per_s": 0.91, "Vzz_1e21_V_per_m2": -11.0, "asymmetry": 0, "Vzz_axis": "along c"}}}, "ground_state": {"method": "r²SCAN", "program": "dft", "energy_above_hull_meV_per_atom": 81, "magnetic_order": "none"}, "notes_on_the_results": {"notes": ["By Löwdin's projections, Sn's valence shell holds 1.24 s and 2.59 p electrons, of which the p orbital along the axis of Vzz holds 0.91 electrons, and the two across it 0.84 each on average. These counts move charge from anions to cations, so they compare only between sites with like neighbours, and to about 0.03 electron. In our tests an imbalance of under 0.2 electron followed the gradient poorly. In a few test crystals an s electron was worth about +3.6 mm/s of shift, and a p electron −0.4."]}, "run_times": {"this_property": ["r²SCAN single point with electric field gradients, 2 runs (10 atoms): 17 s (968 k-points) and 42 s (1,960 k-points) on 16 vCPUs (AMD EPYC).", "r²SCAN single point (10 atoms, 432 k-points): 23 s on 4 vCPUs (AMD EPYC).", "Together these used 17 vCPU-minutes."]}}